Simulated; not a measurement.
{"property": "adsorption energy", "adsorbate": "H2O2", "adsorbate_name": "hydrogen peroxide", "adsorbate_formula": "H2O2", "surface": "bare Cu(100)", "series": ["Adsorption of oxidants on bare Cu(100), changing the oxidant"], "definition": "The energy of the slab with one adsorbate, less those of the relaxed clean slab and the free adsorbate, so that a negative one means binding. It has no zero-point, thermal or spin–orbit term.", "method": "Plane-wave PAW DFT, with a dipole correction and Gaussian smearing of 0.2 eV, extrapolated to none. r²SCAN+rVV10 relaxed the slabs at a cutoff of 570 eV with a shifted 2×2 mesh, and their energies are single points with a shifted 4×4 mesh. rev-vdW-DF2, vdW-DF2 and RPBE each relaxed the lowest structure and its references again, with no search of its own (so a looser form may be lower in it) and with the slab scaled to its own lattice, at 510 eV (570 for vdW-DF2). The free adsorbate is in a box, at Γ with 0.01 eV of smearing. The DFT code's cutoffs are the middle of a smooth edge, and its single points have its search for lower electronic states. The slab's runs have no spin.", "slab": "The slab was cut from the bulk crystal, with 4 atomic layers. The lowest 2 are held at the bulk's places. Its cell has 64 Cu, and one adsorbate on one side, which is 0.99 per nm².", "search": "The learned potential PET-MAD with D3 and another learned potential proposed poses from 208 starts and 48 further moves. DFT took a few steps in 12 trials, and went on to relax 6. The search was for the whole molecule, and didn't look for its reactions, whose products may lie much lower. Starts were put in contact, so a barrier may lie between the gas and a structure here.", "known_errors": "Against 16 measured energies of NH₃ and small organic molecules on Cu, Ag, Au and Pt, r²SCAN+rVV10 failed our check. It missed them by 0.22 eV on average (31% of their mean), always binding too strongly, and changes between like cases by 0.22 eV (42%). The other methods' errors in the energies were 11% in rev-vdW-DF2, 34% in vdW-DF2 and 55% in RPBE (4 cases). Against the RPA on its own structures, on Cu, Ru, Mo and TiN, r²SCAN+rVV10 bound molecules more strongly by 0.42 eV on average (44%, in 38 cases), and atoms and radicals by 0.45 eV (12%, in 17). rev-vdW-DF2 did so by 21% and 13%. In 70 random cases, two searches that were at least as thorough as this one differed by over 0.05 eV in five (by up to 1.2 eV, or about 50%), and in a sixth only one of them found a minimum with the molecule whole. So a lower structure is missed in a few per cent or more. In 25 cases, 1.3 to 2 times the area moved the energy by 0.02 eV on average (1%), and 0.19 at most. On ten metallic faces two more held layers moved CO's and O's energies by 0.06 eV on average (2%), and by 0.13 at most.", "adsorption_energy_eV": {"r²SCAN+rVV10": -0.62, "rev-vdW-DF2": null, "vdW-DF2": null, "RPBE": null}, "why_null": {"rev-vdW-DF2": "It didn't keep this form in that functional. It is split into 2 × OH (bonded to the surface's Cu). Within the adsorbate 1 O–O bond opened.", "vdW-DF2": "It didn't keep this form in that functional. It is split into 2 × OH (bonded to the surface's Cu). Within the adsorbate 1 O–O bond opened.", "RPBE": "It didn't keep this form in that functional. It is split into 2 × OH (bonded to the surface's Cu). Within the adsorbate 1 O–O bond opened."}, "lower_product_from_another_start": {"about": "So in r²SCAN+rVV10 the whole adsorbate is at best metastable. The barrier to this wasn't calculated and may be high, and other products may lie lower.", "binding": "It is split into 2 × OH (bonded to the surface's Cu). Within the adsorbate 1 O–O bond opened.", "energy_from_the_same_zero_eV": {"r²SCAN+rVV10": -4.58, "rev-vdW-DF2": -3.89, "vdW-DF2": -3.67, "RPBE": -3.1}}, "log10_of_the_desorption_rate_per_s": {"about": "Only an estimate, which takes the binding energy for the barrier. Its prefactor of 1e15 per second is assumed, and could be off by two or three powers of ten. Each 0.1 eV of error in the energy is about another, and r²SCAN+rVV10 mostly binds too strongly, so the true rate is probably higher. A reaction may come first.", "150 °C": {"r²SCAN+rVV10": 8}, "300 °C": {"r²SCAN+rVV10": 10}}, "in_r²SCAN+rVV10": {"geometry": {"about": "A bond here is a distance within 0.4 Å of the sum of two covalent radii, or 0.3 Å with H.", "binding": "2 of its O are each bonded to 1 Cu of the surface.", "bonds_to_the_surface": {"adsorbate O (which had bonds to 1 H and 1 O) to surface Cu": {"ang": [2.19, 2.19], "bond_index_ICOBI": [0.11, 0.11]}}, "height_of_its_lowest_O_over_the_outermost_Cu_ang": 2.18, "its_most_changed_bonds_free_and_adsorbed_ang": {"O–O": [[1.451, 1.507]], "O–H": [[0.965, 0.975], [0.966, 0.975]]}, "largest_move_in_the_slab_but_for_H_ang": {"Cu": 0.09}, "shortest_distance_to_its_periodic_images_ang": 8.14}, "parts_of_the_energy_eV": {"straining_the_slab": 0.04, "straining_the_adsorbate": 0.07, "joining_the_two_in_those_shapes": -0.73}, "rVV10's_term_within_the_whole_eV": -0.2, "bader_charges_e": {"net_on_the_adsorbate's_atoms": -0.06, "at_its_closest_bonds_before_and_after": {"adsorbate O (which had bonds to 1 H and 1 O)": [-0.57, -0.63], "surface Cu": [-0.02, 0.13]}}, "dipole_of_the_free_adsorbate_debye": 1.75, "work_function_clean_and_covered_eV": [4.66, 4.14], "d_band_centre_of_the_clean_site_from_the_fermi_level_eV": {"Cu": -2.5}, "vibrations": {"about": "Harmonic and unscaled. The slab is fixed but for atoms bonded to the adsorbate (unless 6.5 or more times as heavy as their partner), so some modes are partly the slab's. The zero-point change is with all of it fixed. The adsorbed list has only modes with over 12% of their kinetic energy on the adsorbate. Modes against the surface are rough, and those under 100 cm⁻¹ aren't listed.", "free_per_cm": [3758, 3757, 1439, 1333, 942, 377], "adsorbed_per_cm": [3627, 3622, 1398, 1186, 562, 388, 371, 197, 174, 103], "change_of_zero_point_energy_on_adsorption_eV": 0.0}, "other_relaxed_structures": [{"binding": "1 of its O is bonded to 1 Cu of the surface.", "closest_bonds": ["adsorbate O (which had bonds to 1 H and 1 O) to surface Cu, 2.14 Å"], "energy_from_the_same_zero_eV": -0.61}], "structure": {"about": "In Å, from the slab's nearest atom, with z along the outward normal.", "cell_ang": [[10.07, 0.0, 0.0], [0.0, 10.07, 0.0], [0.0, 0.0, 22.0]], "adsorbate": ["O 0.57 0.09 2.12", "O 2.06 -0.09 2.12", "H 0.53 1.04 2.34", "H 2.09 -1.04 2.34"], "nearest_atoms_of_the_slab": ["Cu 0.00 0.00 0.00", "Cu 2.63 0.00 0.00", "Cu 2.58 -2.55 -0.09", "Cu 0.05 2.55 -0.09", "Cu 0.05 -2.55 -0.08", "Cu 2.57 2.55 -0.08", "Cu -2.49 0.00 -0.07", "Cu 5.11 0.00 -0.07", "Cu -2.46 2.51 -0.07", "Cu 5.09 -2.51 -0.07"]}}, "orbital_levels_from_the_vacuum_eV": {"about": "An empty level within 1.2 eV of the vacuum is left out.", "r²SCAN+rVV10": {"free_adsorbate": {"highest_filled": -6.84}}}, "runs_below": "They are those on the slab with its adsorbate, and any that ran out of memory. The references' had like inputs, and are left out with their warnings. The first steps were stopped after six on purpose, which the DFT code can call a failure.", "run_times": ["relaxations with a learned potential, and not DFT (68 atoms): 10 s on one shared H100.", "search for poses with the learned potential PET-MAD-S 1.6.0 and D3 (68 atoms): 865 s on 16 vCPUs (Intel Xeon).", "r²SCAN+rVV10 first steps from several poses in the DFT code, 4 runs (68 atoms): 298 to 970 s each on 8 vCPUs (AMD EPYC, Intel Xeon).", "r²SCAN+rVV10 relaxation, 4 runs (68 atoms): 67 to 1,066 s each on 8 vCPUs (AMD EPYC, Intel Xeon).", "r²SCAN+rVV10 forces at displaced structures, for vibrations, in the DFT code (68 atoms): 2,600 s on 8 vCPUs (Intel Xeon).", "r²SCAN+rVV10 single point, 3 runs (68 atoms): 163 to 780 s each on 16 vCPUs (AMD EPYC, Intel Xeon).", "rev-vdW-DF2 relaxation, 2 runs (68 atoms): 44 to 603 s each on 8 vCPUs (AMD EPYC, Intel Xeon).", "rev-vdW-DF2 single point, 2 runs (68 atoms): 54 to 73 s each on 16 vCPUs (AMD EPYC).", "vdW-DF2 relaxation, 2 runs (68 atoms): 120 to 413 s each on 8 vCPUs (AMD EPYC, Intel Xeon).", "vdW-DF2 single point, 2 runs (68 atoms): 59 to 192 s each on 16 vCPUs (AMD EPYC, Intel Xeon).", "RPBE relaxation, 2 runs (68 atoms): 75 to 288 s each on 8 vCPUs (AMD EPYC, Intel Xeon).", "RPBE single point, 2 runs (68 atoms): 43 to 83 s each on 16 vCPUs (AMD EPYC, Intel Xeon)."]}